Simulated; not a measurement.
{"formula": "Sc3CoAu", "space_group": "Fmmm", "property": "orbital make-up of the electronic states", "method": {"name": "r²SCAN, with Löwdin's projections of the states", "program": "our DFT code", "known_error": "In our tests on 61 crystals, our DFT code and VASP agreed within 0.05 eV on a centre and 1 point on a share nine times in ten, but another choice of orbitals often changes a share by 10 to 60% of itself, and typically moves a centre by 0.1 eV, or by 0.3 for an early metal's d and 0.7 for a metal's p."}, "notes": ["Our DFT code projects the states on free atoms' orbitals, made orthogonal by Löwdin's method, and our own script averages over energy, so counts and shares are approximate.", "A shell's centre is the mean energy of the middle 80% of its filled states, over all its element's atoms, and its marks are the means around their 10% and 90% points. Its count includes its share of the bonds, so a formally empty shell has one too.", "Energies are from the Fermi level, and states are counted down to −12 eV, or −17 for Sc 3d. A shell may have gaps between its marks, so its centre is a mean and needn't be a level. Weight in a distant band can pull a mark far out, and the centre too.", "Densities of states are of both spins, and are converged to about 5%, except beside narrow peaks and in dips. Those at the Fermi level are averaged over about 0.1 eV, so beside a steep edge they take in its tail.", "The rest of the states lies in shells that aren't named, such as most elements' outer s, or in no orbital, as between the atoms. Most metals' empty p shells aren't projected on, so their neighbours' counts and shares take in part of that weight.", "The d shell of Sc is wide enough to take in part of the neighbours' states, so its weight in the filled states and at the Fermi level can be too high.", "These states are calculated without spin–orbit coupling, which would split Au 5d.", "The remaining notes are on the crystal's structure and ground state.", "r²SCAN puts the magnetic metals Cr, Fe and Co too low in energy beside many of their compounds, so one that has been made can seem unstable, most of all where that element is among its competing phases.", "r²SCAN can give a metal moments that are too large, or that the real one lacks, and can choose the wrong order."], "structure": {"cell": {"a": 5.842, "b": 8.904, "c": 14.689}, "sites": [["Sc", "8i", 0, 0, 0.1958], ["Sc", "16m", 0, 0.1891, 0.3913], ["Co", "8f", 0.25, 0.25, 0.25], ["Au", "8g", 0.2246, 0, 0]], "relaxed_in": "r²SCAN", "starting_structure": "a calculated one from the Alexandria database"}, "values": {"filled_shells": {"Sc 3d": {"electrons_per_atom": 1.9, "centre_eV": -1.68, "lower_mark_eV": -4.4, "upper_mark_eV": -0.2}, "Co 3d": {"electrons_per_atom": 8.0, "centre_eV": -1.87, "lower_mark_eV": -2.6, "upper_mark_eV": -1.1}, "Au 5d": {"electrons_per_atom": 9.6, "centre_eV": -5.2, "lower_mark_eV": -6.1, "upper_mark_eV": -4.1}}, "states_at_the_fermi_level_per_eV_per_atom": 0.64, "mean_states_per_eV_per_atom_in_ranges_from_the_fermi_level": {"−1.5 to 0 eV": 0.85, "−0.3 to 0 eV": 0.7, "0 to 0.3 eV": 0.7, "0 to 1.5 eV": 1.16}, "shares_at_the_fermi_level_percent": {"Sc 3d": 67, "Co 3d": 8, "Au 5d": 3, "the rest": 22}, "states_at_the_fermi_level_per_eV_per_atom_of_its_element": {"Sc 3d": 0.71, "Co 3d": 0.26, "Au 5d": 0.086}}, "ground_state": {"method": "r²SCAN", "program": "our DFT code", "energy_above_hull_meV_per_atom": 144, "magnetic_order": "antiferromagnetic"}, "notes_on_the_results": {"notes": ["Within 1.5 eV of the Fermi level the density of states, per eV and atom and averaged over about 0.1 eV, is highest (1.67) at +1.15 eV. Within 1.5 eV of the Fermi level it is lowest (0.60) at −0.65 eV."]}, "run_times": {"this_property": ["Our DFT code, r²SCAN single point with density of states, 2 runs (20 atoms, 150 k-points, 891-point k-mesh for the density of states, spin-polarised): 3.8 to 5.4 min each on 16 vCPUs (AMD EPYC)."]}}